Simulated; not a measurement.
{"formula": "AlSi2Te6", "space_group": "C2/c", "property": "electric field gradients and quadrupole couplings", "method": {"name": "r²SCAN+rVV10", "program": "dft", "known_error": "In our tests on 74 crystals, 83 quadrupole couplings of various elements lay typically 10% from the measured ones, and within 25% four times in five, though small ones can be far off."}, "notes": ["The gradients are for atoms at rest. Vzz is the tensor's principal value of largest size. A coupling is the size of eQVzz/h, for the isotope's tabulated quadrupole moment Q (Stone, IAEA, INDC(NDS)-0833, 2021). A site's number counts its element's sites in the structure's order.", "Spin–orbit coupling is left out, which can move the gradients at and beside Te. In our tests it moved some heavy elements' by next to nothing, and Bi's in Bi₂Se₃ by over half."], "caution": "Some of these results are doubtful; see the notes after them.", "values": {"sites": {"Al": {"Vzz_1e21_V_per_m2": 1.86, "asymmetry": 0.17, "Vzz_axis": "at 86° to its shortest bond (to Te)", "isotope": "27Al", "quadrupole_coupling_size_MHz": 6.6, "highest_NQR_line_MHz": 1.97}, "Si": {"Vzz_1e21_V_per_m2": 0.69, "asymmetry": 0.61}, "Te1": {"Vzz_1e21_V_per_m2": -30.7, "asymmetry": 0.76}, "Te2": {"Vzz_1e21_V_per_m2": 31.1, "asymmetry": 0.63}, "Te3": {"Vzz_1e21_V_per_m2": -55.6, "asymmetry": 0.39}}}, "structure": {"cell": {"a": 14.037, "b": 11.979, "c": 7.426, "beta": 108.69}, "sites": [["Al", "4e", 0, 0.0622, 0.25], ["Si", "8f", 0.2425, 0.024, 0.2352], ["Te", "8f", 0.1034, 0.1178, 0.6478], ["Te", "8f", 0.1455, 0.2022, 0.2053], ["Te", "8f", 0.1319, 0.4886, 0.9403]], "relaxed_in": "r²SCAN+rVV10", "starting_structure": "a calculated one from the Alexandria database"}, "ground_state": {"method": "r²SCAN+rVV10", "program": "dft", "energy_above_hull_meV_per_atom": 110, "magnetic_order": "none"}, "notes_on_the_results": {"notes": ["By Löwdin's projections, Al's p orbital along the axis of Vzz holds 0.59 electrons, and the two across it 0.65 each on average. These counts move charge from anions to cations, so they compare only between sites with like neighbours, and to about 0.03 electron. In our tests an imbalance of under 0.2 electron followed the gradient poorly.", "At Si, Te1, Te2 and Te3, a coarser mesh of k-points may change the gradient by up to a quarter, or by 0.04 × 10²¹ V/m² where it is small."]}, "run_times": {"this_property": ["r²SCAN+rVV10 single point with electric field gradients, 2 runs (18 atoms): 30 s (168 k-points) and 41 s (324 k-points) on 16 vCPUs (AMD EPYC).", "r²SCAN+rVV10 single point (18 atoms, 168 k-points): 32 s on 16 vCPUs (AMD EPYC).", "Together these used 27 vCPU-minutes."]}}